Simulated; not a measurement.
{"formula": "Y3Pt2Si3", "space_group": "Cmcm", "property": "Bader charges", "method": {"name": "r²SCAN, with Bader's analysis of the density", "program": "our DFT code", "known_error": "In our tests on over 100 crystals, our DFT code's and VASP's mean charges of an element differed by 0.01 e in the median, and by about 0.3 e at most, in perchlorates, where our DFT code's match a calculation with all the electrons."}, "notes": ["Sites are numbered by element in the order of the structure's list, and are given only where an element's atoms differ by 0.05 e or more.", "A Bader charge is not an oxidation state: in a salt it's usually smaller, and in an alloy it also counts how the atoms share the space.", "Our own script averages the atoms' charges, and gives any maximum of the density on a bond between two like atoms of a non-metal or metalloid to those atoms.", "Electrons between the atoms, as in an electride, count as an atom's unless the density has a maximum there.", "The values leave out spin–orbit coupling."], "values": {"mean_charges_e": {"Y": 1.72, "Pt": -1.8, "Si": -0.51}, "charges_of_unlike_sites_e": {"Si1": -1.14, "Si2": -0.2}, "mean_basin_volumes_Å3": {"Y": 15.1, "Pt": 25.6, "Si": 20.0}}, "structure": {"cell": {"a": 4.267, "b": 10.336, "c": 14.21}, "sites": [["Y", "4c", 0, 0.1251, 0.25], ["Y", "8f", 0, 0.4046, 0.11], ["Pt", "8f", 0, 0.3093, 0.6019], ["Si", "4c", 0, 0.8281, 0.25], ["Si", "8f", 0, 0.1124, 0.0352]], "relaxed_in": "r²SCAN", "starting_structure": "a calculated one from the Alexandria database"}, "ground_state": {"method": "r²SCAN", "program": "our DFT code", "energy_above_hull_meV_per_atom": 1, "magnetic_order": "none"}, "run_times": {"this_property": ["Our DFT code, r²SCAN single point with Bader charges (16 atoms, 288 k-points): 11 s on 16 vCPUs (AMD EPYC)."]}}